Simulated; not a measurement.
{"formula": "BaI2", "space_group": "Pnma", "property": "refractive index and optical absorption", "method": {"name": "r²SCAN with spin–orbit coupling, by independent particles, with the shift that would give HSE06's gap without the coupling, and without excitons, local fields or phonons", "program": "dft", "known_error": "In our tests it missed 15 measured gaps of compounds of Tl, Pb or Bi by 0.4 eV on average, mostly too low, and eight refractive indices were 4% too high."}, "notes": ["Each transition is smeared by 0.1 eV, which limits how well an onset is placed.", "The onsets rest on HSE06's gap, which is too narrow in such halides, and leave out excitons, which lower a real edge and so take back part of that error. In our tests on five, that gap lay from 1.5 eV under the measured edge of absorption to 0.3 above it.", "The remaining notes are on the crystal's structure and ground state.", "The gap of a halide in r²SCAN+rVV10 is typically 25 to 35% too narrow, by our tests.", "With spin–orbit coupling a gap in r²SCAN+rVV10 is usually too narrow, so it needn't be nearer the real one than the gap without."], "structure": {"cell": {"a": 8.886, "b": 5.272, "c": 10.692}, "sites": [["Ba", "4c", 0.2493, 0.25, 0.1213], ["I", "4c", 0.027, 0.25, 0.8316], ["I", "4c", 0.1439, 0.25, 0.431]], "relaxed_in": "r²SCAN+rVV10", "starting_structure": "a measured one from the Crystallography Open Database"}, "values": {"refractive_index_at_long_wavelengths": 2.04, "electronic_permittivity": 4.18, "refractive_index_at_589_nm": 2.11, "refractive_index_at_589_nm_by_polarisation": {"along a": 2.11, "along b": 2.11, "along c": 2.12}, "birefringence_at_long_wavelengths": 0.012, "birefringence_at_589_nm": 0.013, "abbe_number": 22, "onset_of_direct_absorption_at_1_per_μm_eV": 4.52, "onset_above_band_gap_eV": 0.65, "onset_of_direct_absorption_at_10_per_μm_eV": 5.0, "direct_absorption_at_589_nm_per_μm": 0, "efficiency_of_an_ideal_solar_cell_0.5_μm_thick_by_direct_absorption_percent": 0.0}, "ground_state": {"method": "r²SCAN+rVV10", "program": "dft", "energy_above_hull_meV_per_atom": 0, "magnetic_order": "none"}, "notes_on_the_results": {"notes": ["Every transition is moved up by 0.48 eV, which without the coupling would make the least direct gap 4.19 eV, as in HSE06. The coupling narrows r²SCAN's least direct gap by 0.32 eV, to 3.40 eV, which the shift makes 3.87 eV. It narrows r²SCAN's band gap by 0.32 eV, and the same change turns the 4.19 eV in HSE06 into 3.87 eV.", "Direct absorption that is under 1 per μm, but can still matter in a thick piece, begins at the least direct gap of 3.87 eV.", "The polarisations' onsets lie close together: their spread, from where one reaches 1 per μm to where all do, is 0.02 eV.", "Up to 11 eV, the mean ε₂, smoothed by 0.1 eV, has a peak of 9.0 at 6.3 eV.", "Without the coupling, by the same functional and shift, absorption would reach 1 per μm at 4.78 eV, which is 0.59 eV above its band gap of 4.19 eV; the index at 589 nm would be 2.11; the Abbe number would be 22.3; a film's efficiency would be 0.0%."]}, "run_times": {"this_property": ["r²SCAN single point, 2 runs (12 atoms): 11 s (24 k-points) and 21 s (90 k-points) on 4 vCPUs (AMD EPYC).", "r²SCAN single point with band energies (12 atoms, 24 k-points, bands at 58 k-points): 12 s on 16 vCPUs (AMD EPYC).", "r²SCAN single point with band energies (12 atoms, 24 k-points, bands at 14 k-points): 17 s on 4 vCPUs (AMD EPYC).", "HSE06 single point with band energies (12 atoms, 18 k-points, bands at 7 k-points): 21 s on 16 vCPUs (AMD EPYC).", "r²SCAN+SOC single point with band energies (12 atoms, 24 k-points, with a search for the band edges over many further k-points): 18 s on 16 vCPUs (AMD EPYC).", "r²SCAN+SOC single point with independent-particle optics (12 atoms, 45 k-points, 1,215-point k-mesh for the optics, 382 bands): 14 min on 16 vCPUs (AMD EPYC).", "r²SCAN single point with independent-particle optics (12 atoms, 45 k-points, 1,215-point k-mesh for the optics, 191 bands): 72 s on 16 vCPUs (AMD EPYC).", "r²SCAN single point with independent-particle optics (12 atoms, 32 k-points, 191 bands, k·p interpolation between the k-points): 2.1 min on 4 vCPUs (AMD EPYC).", "Together these used 4.4 vCPU-hours."]}}